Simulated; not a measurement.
{"formula": "La2CuAg", "space_group": "P4/mmm", "property": "relaxed structure and formation energy", "method": {"name": "r²SCAN", "program": "dft", "known_error": "On alloys and other crystals with few anions or none in our tests, it missed measured formation enthalpies by 0.05 eV per atom and volumes by 1.5% on average. Its competing phases and elements may have used any of our builds. Put on one zero, their energies agreed within 0.13 meV per atom in nine of ten, but about one magnetic run in fifty ended in another state."}, "notes": ["A learned potential took the relaxation's first steps, and DFT finished it. No distortion of lower symmetry was looked for, except any that an order of spins or orbitals brings, so the crystal may be unstable against one.", "The hull is built from a list of measured and predicted phases of these elements, in the same method. Most of those were relaxed by a learned potential and then loosely by DFT, which in a few left the potential's cell as it was.", "In our tests the cohesive energies of 22 transition metals missed by 0.4 eV per atom on average, and a compound carries its elements' errors in proportion.", "The states at the Fermi level are averaged over about 0.1 eV.", "The formation energy is relative to double hcp La, fcc Cu and fcc Ag."], "structure": {"cell": {"a": 3.728, "c": 7.454}, "sites": [["La", "2g", 0, 0, 0.2322], ["Cu", "1c", 0.5, 0.5, 0], ["Ag", "1d", 0.5, 0.5, 0.5]], "relaxed_in": "r²SCAN", "before_relaxation": {"source": "a calculated one from the Alexandria database", "space_group": "P4/mmm", "cell": {"a": 3.75, "c": 7.433}, "sites": [["La", "2g", 0, 0, 0.2324], ["Cu", "1c", 0.5, 0.5, 0], ["Ag", "1d", 0.5, 0.5, 0.5]]}}, "values": {"formation_energy_eV_per_atom": -0.186, "energy_above_hull_meV_per_atom": 29, "cohesive_energy_eV_per_atom": 3.84, "band_gap_eV": 0.0, "states_at_fermi_level_per_eV_per_atom": 0.83, "unenhanced_sommerfeld_coefficient_mJ_per_K2_per_mol_of_atoms": 1.95, "density_g_per_cm3": 7.2, "volume_Å3_per_atom": 25.9, "magnetic_order": "none", "dimensions_of_bonding": 3, "is_polar": false, "nearest_neighbours_Å": {"La–Cu": 3.15, "La–Ag": 3.31}, "neighbours": {"La": "4 Cu at 3.15 Å, 4 Ag at 3.31 Å and 6 La (1 at 3.46, 4 at 3.73 and 1 at 3.99 Å)", "Cu": "8 La at 3.15 Å [cube]", "Ag": "8 La at 3.31 Å, 2 Cu at 3.73 Å and 4 Ag at 3.73 Å"}, "shortest_distances_of_other_pairs_Å": {"Cu–Cu": 3.73}, "lowest_mixture_of_other_formulas": [{"formula": "LaCu", "space_group": "Pnma", "share_of_atoms": 0.5, "formation_energy_eV_per_atom": -0.162, "structure_is_from": "the Materials Project"}, {"formula": "LaAg", "space_group": "Pnma", "share_of_atoms": 0.5, "formation_energy_eV_per_atom": -0.268, "structure_is_by_analogy": true}], "energy_above_that_mixture_meV_per_atom": 29}, "notes_on_the_results": {"notes": ["Another structure of this formula, one from OQMD in space group Pmc2_1, lies 12 meV per atom below the crystal. That structure has a formation energy of −0.198 eV per atom and 26.8 Å³ per atom, and is listed with 8 atoms in its primitive cell. On its own mesh of k-points, that structure's gap is zero in r²SCAN.", "The relaxed crystal is itself among the listed phases, one built by analogy with a form of Tb₂CuAg.", "No lower state came from starting with parallel or opposed spins."]}, "run_times": {"relaxation_and_ground_state": ["The learned potential PET-MAD, first guess at the structure, which DFT may not use (4 atoms): 15 s on 4 vCPUs (AMD EPYC).", "r²SCAN single point, 11 runs: from 7 s (4 atoms, 294 k-points, light settings) to 23 s (8 atoms, 196 k-points, spin-polarised, light settings) on 4 vCPUs (Intel Xeon), summing to 2.5 min.", "r²SCAN relaxation (4 atoms, 384 k-points, 5 steps): 12 s on 4 vCPUs (Intel Xeon).", "r²SCAN relaxation (4 atoms, 1,944 k-points, 4 steps): 15 s on 16 vCPUs (Intel Xeon).", "r²SCAN single point with band energies (4 atoms, 432 k-points, bands at 205 k-points): 12 s on 4 vCPUs (Intel Xeon).", "Together these used 17 vCPU-minutes."]}}